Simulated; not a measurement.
{"formula": "Sr2SnSe5", "space_group": "P2_12_12", "property": "relaxed structure and ground state", "method": {"name": "PBEsol", "program": "VASP 6.6.1", "in_general": "The crystal is relaxed with density functional theory in VASP, a plane-wave PAW code, using PBEsol, a GGA functional, with spin. DFT starts from a learned potential's guess (PET-MAD or PET-OMat) where that lies near the starting structure, and from the starting structure too where the guess goes far. A few collinear magnetic orders are tried wherever a moment survives, and the relaxation keeps the starting symmetry unless such an order lowers it. All this is at 0 K, for perfectly ordered crystals, without zero-point energy, spin–orbit coupling, a Hubbard U or long-range dispersion forces. VASP gives the energies, forces and stresses, and our own optimiser moves the atoms and the cell, with the stress corrected for the finite cutoff."}, "structure": {"cell": {"a": 12.041, "b": 16.385, "c": 8.531}, "sites": [["Sr", "4c", 0.1162, 0.1783, 0.2565], ["Sr", "4c", 0.1184, 0.179, 0.7592], ["Sr", "4c", 0.2473, 0.4304, 0.2414], ["Sr", "4c", 0.2483, 0.4301, 0.7378], ["Sn", "4c", 0.0528, 0.606, 0.5035], ["Sn", "4c", 0.0891, 0.6724, 0.9837], ["Se", "2a", 0, 0, 0.3406], ["Se", "2a", 0, 0, 0.8366], ["Se", "2b", 0, 0.5, 0.2732], ["Se", "2b", 0, 0.5, 0.7278], ["Se", "4c", 0.0574, 0.889, 0.5146], ["Se", "4c", 0.0618, 0.8901, 0.0153], ["Se", "4c", 0.1234, 0.3252, 0.994], ["Se", "4c", 0.1343, 0.3179, 0.4946], ["Se", "4c", 0.127, 0.7388, 0.7134], ["Se", "4c", 0.1303, 0.7509, 0.2345], ["Se", "4c", 0.2397, 0.0724, 0.5145], ["Se", "4c", 0.2485, 0.5699, 0.9865]], "relaxed_in": "PBEsol", "starting_structure": "a measured one from the Crystallography Open Database", "before_relaxation": {"space_group": "P2_12_12", "cell": {"a": 12.057, "b": 16.583, "c": 8.639}, "sites": [["Sr", "4c", 0.1148, 0.1787, 0.2545], ["Sr", "4c", 0.1172, 0.1793, 0.7584], ["Sr", "4c", 0.2457, 0.4294, 0.2415], ["Sr", "4c", 0.247, 0.4291, 0.7404], ["Sn", "4c", 0.053, 0.6034, 0.5], ["Sn", "4c", 0.0927, 0.674, 0.9855], ["Se", "2a", 0, 0, 0.3489], ["Se", "2a", 0, 0, 0.8433], ["Se", "2b", 0, 0.5, 0.273], ["Se", "2b", 0, 0.5, 0.7204], ["Se", "4c", 0.0579, 0.8914, 0.5117], ["Se", "4c", 0.061, 0.8933, 0.0115], ["Se", "4c", 0.1179, 0.3254, 0.9945], ["Se", "4c", 0.1279, 0.3186, 0.495], ["Se", "4c", 0.1309, 0.7389, 0.723], ["Se", "4c", 0.1333, 0.7482, 0.2344], ["Se", "4c", 0.2424, 0.0731, 0.5132], ["Se", "4c", 0.2454, 0.5698, 0.9876]]}}, "values": {"volume_Å3_per_atom": 26.3, "density_g_per_cm3": 5.44, "formation_energy_eV_per_atom": -1.196, "band_gap_eV": 0.86, "least_direct_gap_eV": 0.94, "magnetic_order": "none"}, "measured": ["Measured at an unlisted temperature: a = 12.057 Å, b = 16.583 Å and c = 8.639 Å (Assoud et al., Chemistry of Materials, 2004; COD 4000404). The relaxed volume is 2.6% smaller. In the measured cell, the relaxed fractional coordinates put every atom within 0.10 Å of its measured place. One Se atom's 2 nearest Se in the measured crystal lie at a mean of 2.40 Å, and in the relaxed one the same atoms lie at a mean of 2.47 Å. Either the calculation or the measurement may be at fault, since published coordinates are often much less sure than the cell."], "notes_on_the_results": {"notes": ["Relaxed Sr₂SnSe₅: space group P2_12_12, 64 atoms in the primitive cell, 26.30 Å³ per atom, 5.44 g/cm³", "Neighbours: Sr1, Sr2 and Sr3 have 9 Se at 3.07 to 3.51 Å. Sr4 has 9 Se at 3.09 to 3.31 Å. Sn1 has 6 Se (5 at 2.56 to 2.96 and 1 at 3.43 Å). Sn2 has 4 Se at 2.54 to 2.59 Å [SnSe₄, with angles of 99 to 140°]. Se1 and Se2 have 2 Se at 2.45 to 2.47 Å (104 to 105° apart) and 4 Sr at 3.31 to 3.33 Å. Se3 and Se4 have 2 Sn at 2.66 to 2.70 Å (87 to 88° apart) and 2 Sr at 3.20 Å. Se5 and Se6 have 2 Se (1 at 2.45 to 2.47 and 1 at 3.06 to 3.10 Å) and 4 Sr at 3.18 to 3.28 Å. Se7, Se8, Se11 and Se12 have 1 Sn at 2.55 to 2.58 Å and 4 Sr at 3.07 to 3.29 Å. Se9 has 2 Sn at 2.59 and 2.96 Å, 1 Se at 3.10 Å and 3 Sr (1 at 3.26, 1 at 3.27 and 1 at 3.51 Å). Se10 has 2 Sn at 2.54 and 3.43 Å, 1 Se at 3.06 Å and 3 Sr (1 at 3.19, 1 at 3.25 and 1 at 3.29 Å). The shortest Sn–Sn distance is 3.70 Å and Sr–Sn 3.98 Å.", "Formation energy: −1.196 eV per atom, from fcc Sr (space group Fm-3m), white Sn (space group I4_1/amd; PBEsol puts this form 30 meV per atom lower than grey Sn) and trigonal Se (space group P3_121).", "Magnetism: no moments survive from a start with parallel spins.", "Band gap (PBEsol): 0.86 eV, indirect, from the zone-boundary point k = (0, 0, 0.5) to Γ. The least direct gap is 0.94 eV, at a point near k = (0, 0.17, 0). Here k is in the reciprocal axes of the conventional cell."]}, "run_times": {"this_calculation": ["The learned potential PET-MAD, first guess at the structure, which DFT may not use (64 atoms): 13 s on 4 vCPUs (AMD EPYC).", "VASP, PBEsol single point, 2 runs (64 atoms): 18 min (12 k-points) and 26 min (4 k-points, spin-polarised, light settings) on 32 vCPUs.", "The learned potential PET-OMat, finite-difference Hessian to precondition DFT's relaxation (64 atoms): 21 s on 4 vCPUs (Intel Xeon).", "VASP, PBEsol relaxation (64 atoms, 8 k-points, 5 steps): 50 min on 32 vCPUs (Intel Xeon).", "VASP, PBEsol single point with band energies (64 atoms, 12 k-points, bands at 80 k-points): 2.4 h on 32 vCPUs (AMD EPYC).", "Together these used 126 vCPU-hours."]}}